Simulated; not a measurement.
{"formula": "Cs7Cu6F19", "space_group": "P2_1/c", "property": "altermagnetism and spin splitting", "method": {"name": "r²SCAN+U (U = 3 eV on Cu)", "program": "dft", "known_error": "Its classing of a given order agreed with a second analysis for all 137 antiferromagnets in our tests, so it is as sure as the calculated order and structure."}, "notes": ["In the calculated order, spins are parallel out to 2.76 Å, and opposed in all of the Cu1–Cu1 pairs at 4.01 Å and in none of the Cu1–Cu3 pairs at 4.17 Å. An element's sites are numbered as they come in the structure. The real crystal's pattern can be another.", "The remaining notes are on the crystal's structure and ground state.", "In our tests on five chlorides and bromides, the gap in r²SCAN with a U was up to 1.5 eV too narrow. We have tested no fluoride, whose gap may be several eV too narrow.", "r²SCAN+U can choose the wrong magnetic order, or give one to a crystal that really has none."], "values": {"is_altermagnet": false, "largest_spin_moment_within_a_sphere_μB": 0.78, "best_other_order_less_best_altermagnet_meV_per_magnetic_atom": -0.8}, "structure": {"cell": {"a": 11.533, "b": 6.269, "c": 15.78, "beta": 98.18}, "sites": [["Cs", "2a", 0, 0, 0], ["Cs", "4e", 0.0949, 0.0084, 0.7071], ["Cs", "4e", 0.3407, -0.0042, 0.9346], ["Cs", "4e", 0.4462, 0.009, 0.6534], ["Cu", "4e", 0.1699, 0.0061, 0.4862], ["Cu", "4e", 0.2279, 0.5018, 0.8226], ["Cu", "4e", 0.2717, 0.5061, 0.6549], ["F", "2c", 0, 0, 0.5], ["F", "4e", 0.1222, 0.4998, 0.694], ["F", "4e", 0.1345, 0.1991, 0.3904], ["F", "4e", 0.1402, 0.7209, 0.8644], ["F", "4e", 0.2089, 0.7086, 0.0681], ["F", "4e", 0.2252, 0.2226, 0.0755], ["F", "4e", 0.3135, 0.22, 0.2812], ["F", "4e", 0.3162, 0.7026, 0.754], ["F", "4e", 0.3283, 0.5019, 0.9531], ["F", "4e", 0.4241, 0.5112, 0.6268]], "relaxed_in": "r²SCAN+U (U = 3 eV on Cu)", "starting_structure": "a measured one from the Crystallography Open Database"}, "ground_state": {"method": "r²SCAN+U", "program": "dft", "energy_above_hull_meV_per_atom": 0, "magnetic_order": "antiferromagnetic"}, "notes_on_the_results": {"notes": ["It isn't an altermagnet, since an inversion takes one spin's atoms to the other's, which makes the two spins' bands the same at every k-point. Of the orders that were searched, the best altermagnet lies 0.8 meV per Cu higher. That compares the best order of each sort on the structure and k-points of the search's rougher runs, and so leaves out what each gains by relaxing."]}}